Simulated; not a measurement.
{"formula": "K4PtAs2", "space_group": "R-3m", "property": "relaxed structure and formation energy", "method": {"name": "r²SCAN+rVV10", "program": "dft"}, "notes": ["A learned potential took the relaxation's first steps, and DFT finished it. No distortion of lower symmetry was looked for, except any that an order of spins or orbitals brings, so the crystal may be unstable against one.", "The values with spin–orbit coupling rest on a further run, with no atom moved and the spins started along c. All the others leave it out.", "The hull is built from a list of measured and predicted phases of these elements, in the same method. Most of those were relaxed by a learned potential and then loosely by DFT, which in a few left the potential's cell as it was.", "In our tests the cohesive energies of 22 transition metals missed by 0.4 eV per atom on average, and a compound carries its elements' errors in proportion.", "A label such as K1 counts that element's sites, in the structure's order.", "The formation energy is relative to bcc K, fcc Pt and grey As.", "Our list of phases has no other structure of this formula, so none was compared.", "Its gap is called direct or indirect in the zone of the magnetic cell, which is twice as large as the crystal's primitive cell and folds its bands.", "Its two gaps alone don't show whether spin–orbit coupling has inverted the bands.", "Without a U, the gap in r²SCAN+rVV10 of a compound with moments on an open d shell can be several times too narrow.", "With spin–orbit coupling a gap in r²SCAN+rVV10 is usually too narrow, unless the bands are inverted, so it needn't be nearer the real one than the gap without.", "The magnetic orders were compared without spin–orbit coupling, which is strong on Pt, and can change which is lowest.", "r²SCAN+rVV10 can choose the wrong magnetic order, or give one to a crystal that really has none."], "caution": "Some of these results are doubtful; see the notes after them.", "structure": {"cell": {"a": 5.59, "c": 27.11}, "sites": [["K", "6c", 0, 0, 0.2101], ["K", "6c", 0, 0, 0.371], ["Pt", "3a", 0, 0, 0], ["As", "6c", 0, 0, 0.0863]], "relaxed_in": "r²SCAN+rVV10", "before_relaxation": {"source": "a calculated one from the Alexandria database", "space_group": "R-3m", "cell": {"a": 5.647, "c": 27.744}, "sites": [["K", "6c", 0, 0, 0.2085], ["K", "6c", 0, 0, 0.3706], ["Pt", "3a", 0, 0, 0], ["As", "6c", 0, 0, 0.0851]]}}, "values": {"formation_energy_eV_per_atom": -0.511, "energy_above_hull_meV_per_atom": 24, "cohesive_energy_eV_per_atom": 2.79, "band_gap_eV": 0.32, "gap_is_direct": false, "least_direct_gap_eV": 0.46, "density_g_per_cm3": 3.4, "volume_Å3_per_atom": 34.93, "magnetic_order": "antiferromagnetic", "kind_of_order_is_decided_in_this_method": true, "net_moment_μB_per_formula_unit": 0.0, "formation_energy_with_spin_orbit_eV_per_atom": -0.502, "band_gap_with_spin_orbit_eV": 0.21, "dimensions_of_bonding": 3, "is_polar": false, "nearest_neighbours_Å": {"Pt–As": 2.34, "K–As": 3.36, "K–Pt": 3.38}, "neighbours": {"K1": "4 As (1 at 3.36 and 3 at 3.38 Å) and 7 K (3 at 3.97, 3 at 3.99 and 1 at 4.36 Å) [KAs₄ tetrahedron]", "K2": "3 Pt at 3.38 Å, 3 As at 3.49 Å and 7 K (3 at 3.82, 3 at 3.97 and 1 at 4.36 Å)", "Pt": "2 As at 2.34 Å (180° apart) and 6 K at 3.38 Å", "As": "1 Pt at 2.34 Å and 7 K (1 at 3.36, 3 at 3.38 and 3 at 3.49 Å) [AsPtK₇ cube]"}, "lowest_mixture_of_other_formulas": [{"formula": "K2PtAs", "space_group": "Cmcm", "share_of_atoms": 0.571, "formation_energy_eV_per_atom": -0.546, "structure_is_from": "OQMD"}, {"formula": "K3As", "space_group": "P6_3/mmc", "share_of_atoms": 0.245, "formation_energy_eV_per_atom": -0.468, "structure_is_from": "the Materials Project"}, {"formula": "K5As4", "space_group": "C2/m", "share_of_atoms": 0.184, "formation_energy_eV_per_atom": -0.586, "structure_is_from": "the Materials Project"}], "energy_above_that_mixture_meV_per_atom": 24}, "notes_on_the_results": {"notes": ["The relaxed crystal is itself among the listed phases, one from Alexandria.", "A non-collinear magnetic order, of which none was calculated, is likely to be lower."], "on_the_method": {"known_error": "On compounds with a large volume per atom in our tests, it missed measured formation enthalpies by 0.06 eV per atom and volumes by 1.7% on average. Its competing phases and elements may have used any of our builds. Put on one zero, their energies agreed within 0.13 meV per atom in nine of ten, but about one magnetic run in fifty ended in another state."}}, "run_times": {"relaxation_and_ground_state": ["The learned potential PET-MAD, first guess at the structure, which DFT may not use (7 atoms): 10 s on 4 vCPUs (AMD EPYC).", "r²SCAN+rVV10 single point, 9 runs: from 6 s (7 atoms, 49 k-points, light settings) to 21 s (7 atoms, 128 k-points, spin-polarised, light settings) on 4 vCPUs (Intel Xeon), summing to 1.8 min.", "r²SCAN+rVV10 single point, 3 runs (14 atoms, spin-polarised): from 9 s (32 k-points, light settings) to 23 s (80 k-points) on 16 vCPUs (Intel Xeon), summing to 46 s.", "r²SCAN+rVV10 relaxation (7 atoms, 108 k-points, spin-polarised, 6 steps): 12 s on 16 vCPUs (Intel Xeon).", "r²SCAN+rVV10 single point with band energies, 3 runs (14 atoms, spin-polarised): from 7 s (32 k-points, bands at 14 k-points) to 96 s (80 k-points, bands at 109 k-points) on 16 vCPUs, summing to 2.2 min.", "r²SCAN+rVV10+SOC single point with band energies, 2 runs (14 atoms, 32 k-points): 22 s (with a search for the band edges over many further k-points) and 53 s (bands at 14 k-points) on 16 vCPUs.", "Together these used 79 vCPU-minutes."]}}